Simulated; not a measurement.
{"formula": "K2MnPO3F4", "space_group": "P2_1/c", "property": "a calculation that gave no result", "of": {"calculation": "magnetocrystalline anisotropy", "settings": {"functional": "r2SCAN", "self-consistent": false}}, "method": {"name": "magnetocrystalline anisotropy, for the crystal as relaxed in r²SCAN+U (U = 1.7 eV on Mn)", "program": "dft"}, "notes": ["The remaining notes are on the crystal's structure and ground state.", "In our tests on five chlorides and bromides, the gap in r²SCAN with a U was up to 1.5 eV too narrow. We have tested no fluoride, whose gap may be several eV too narrow.", "r²SCAN+U can choose the wrong magnetic order, or give one to a crystal that really has none."], "caution": "The crystal's structure or ground state is in some doubt; see the notes after the results.", "structure": {"cell": {"a": 6.78, "b": 7.499, "c": 13.894, "beta": 104.52}, "sites": [["K", "4e", 0.1038, 0.3405, 0.2538], ["K", "4e", 0.4897, 0.251, 0.558], ["Mn", "2a", 0, 0, 0], ["Mn", "2c", 0, 0, 0.5], ["P", "4e", 0.2911, 0.7393, 0.154], ["O", "4e", 0.1468, 0.6026, 0.6259], ["O", "4e", 0.2675, 0.5997, 0.0715], ["O", "4e", 0.3015, 0.6721, 0.2557], ["F", "4e", 0.1134, 0.0558, 0.3964], ["F", "4e", 0.0943, 0.254, 0.0667], ["F", "4e", 0.2332, 0.5026, 0.4546], ["F", "4e", 0.4917, 0.1809, 0.8463]], "relaxed_in": "r²SCAN+U (U = 1.7 eV on Mn)", "starting_structure": "a measured one from the Crystallography Open Database"}, "ground_state": {"method": "r²SCAN+U", "program": "dft", "energy_above_hull_meV_per_atom": 0, "magnetic_order": "antiferromagnetic"}, "notes_on_the_results": {"notes": ["The anisotropy is not settled, since the spins' response to spin–orbit coupling comes out unstable. An unstable response may be the method's fault, or the calculated collinear order may be no minimum.", "The remaining notes are on the crystal's structure and ground state.", "The crystal's relaxation moved far from the starting structure."]}, "run_times": {"this_calculation": ["r²SCAN single point with force-theorem magnetic anisotropy, stopped by an error, 3 runs (44 atoms, 16 k-points, spin-polarised): 1.7 to 4.0 min each on 16 vCPUs (AMD EPYC), summing to 8.2 min."]}}